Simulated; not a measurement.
{"formula": "Ca12MgZn6", "space_group": "Im-3", "property": "plasma frequency and Fermi velocity", "method": {"name": "r²SCAN", "program": "The DFT code and BoltzTraP2 26.3.1", "known_error": "In our tests on 28 metals, its plasma frequencies missed the measured ones by 13% in the median and were mostly too high, most of all in the magnets Fe and FeSn, at 1.7 and 2.6 times the measured."}, "notes": ["BoltzTraP2 interpolated the bands from 3147 irreducible k-points. The sums over the Fermi surface are at 300 K, without spin–orbit coupling. The plasma frequency is Drude's, unscreened. All electrons are taken to have one mean free path λ, which isn't calculated. Correlations that make electrons heavier are left out."], "structure": {"cell": {"a": 10.601}, "sites": [["Ca", "24g", 0, 0.1856, 0.2961], ["Mg", "2a", 0, 0, 0], ["Zn", "12e", 0.1185, 0, 0.5]], "relaxed_in": "r²SCAN", "starting_structure": "a calculated one from the Alexandria database"}, "values": {"plasma_frequency_eV": 2.1, "rms_fermi_velocity_1e5_m_per_s": 2.52, "resistivity_times_mean_free_path_1e-16_ohm_m2": 31.1}, "ground_state": {"method": "r²SCAN", "program": "dft", "energy_above_hull_meV_per_atom": 25, "magnetic_order": "none"}, "notes_on_the_results": {"notes": ["On their own k-mesh, these sums have 0.84 states per eV and atom at the Fermi level."]}, "run_times": {"this_property": ["r²SCAN single point with band energies, 14 runs (19 atoms, 5×5×5 k-mesh): from 9 s (bands at 11 k-points) to 2.7 min (bands at 1,574 k-points) on 16 vCPUs (AMD EPYC), summing to 15 min.", "BoltzTraP2, band interpolation and Boltzmann transport, 7 runs (19 atoms): from 3 s (11 bands, 11 irreducible k-points) to 2.0 min (13 bands, 3,147 irreducible k-points) on 4 vCPUs (AMD EPYC), summing to 2.6 min.", "Together these used 4.0 vCPU-hours."]}}